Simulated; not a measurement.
{"formula": "U2Co3Ge", "space_group": "P6_3/mmc", "property": "Raman spectrum", "method": {"name": "harmonic modes at Γ, from force constants by displacements in r²SCAN", "program": "The DFT code, with our own scripts for the modes and their symmetries", "known_error": "In our tests on 8 metals, half of 23 measured Raman lines were met within 2.1%, but three were 13 to 15% off."}, "notes": ["Only a few kinds of bond are examined in naming a mode's motion, so it may also stretch others.", "The lines' areas aren't calculated.", "Scattering by magnons is left out.", "The k-points can move a metal's low modes far: in our tests a denser mesh raised one by half in one metal, and made a large imaginary one real in another.", "The vibrations are calculated without spin–orbit coupling, which can shift them with such heavy atoms.", "The remaining notes are on the crystal's structure and ground state.", "A partly filled 5f shell has several states in r²SCAN, and a calculation can end in one that is up to 0.1 eV per atom above the lowest, with another gap and another ranking of the magnetic orders. In our tests, r²SCAN's volumes for metals with moments on uranium ran from 4% too small to 7% too large.", "DFT can miss strong correlation in the 5f bands of uranium, so the real states at the Fermi level may be quite different.", "r²SCAN can give a metal moments that are too large, or that the real one lacks, and can choose the wrong order."], "caution": "Some of these results are doubtful; see the notes after them.", "structure": {"cell": {"a": 5.196, "c": 7.469}, "sites": [["U", "4f", "1/3", "2/3", 0.0751], ["Co", "6h", 0.8289, 0.6578, 0.25], ["Ge", "2a", 0, 0, 0]], "relaxed_in": "r²SCAN", "starting_structure": "a calculated one from the Materials Project"}, "values": {"lines_allowed_by_symmetry": 7, "strongest_line_cm-1": null, "strongest_line_percent_of_area": null, "strongest_line_efficiency_1e-9_per_cm_per_sr": null, "total_efficiency_1e-9_per_cm_per_sr": null, "lines": [{"frequency_cm-1": 93, "symmetry": "E2g", "kinetic_energy_and_motion": "U 62%, Co 38%"}, {"frequency_cm-1": 115, "symmetry": "E1g", "kinetic_energy_and_motion": "U 100%"}, {"frequency_cm-1": 129, "symmetry": "A1g", "kinetic_energy_and_motion": "U 100%"}, {"frequency_cm-1": 136, "symmetry": "E2g", "kinetic_energy_and_motion": "Co 64%, U 36%"}, {"frequency_cm-1": 186, "symmetry": "E1g", "kinetic_energy_and_motion": "Co 100%; stretches Co–Ge"}, {"frequency_cm-1": 233, "symmetry": "E2g", "kinetic_energy_and_motion": "Co 99%"}, {"frequency_cm-1": 290, "symmetry": "A1g", "kinetic_energy_and_motion": "Co 100%"}], "optical_modes_by_where_symmetry_allows_them": {"Raman": "2A1g + 2E1g + 3E2g", "infrared": "2A2u + 3E1u", "neither Raman nor infrared": "A2g + 2B1g + B1u + 3B2u + 3E2u"}}, "ground_state": {"method": "r²SCAN", "program": "dft", "energy_above_hull_meV_per_atom": 0, "magnetic_order": "antiferromagnetic", "kind_of_order_is_decided_in_this_method": false}, "notes_on_the_results": {"notes": ["In r²SCAN the crystal has no gap, so any laser would be in resonance.", "A separate calculation of its harmonic spectrum, by frozen waves, found no imaginary mode at its own wavevectors.", "The remaining notes are on the crystal's structure and ground state.", "The ground state's moments on uranium are the spins alone, without the orbital moments that spin–orbit coupling brings. The real moments on uranium, and their order, may be quite different, and in many such metals they vanish.", "The magnetic order is undecided, since the lowest states are too close to rank with confidence.", "Against the structure on which the magnetic orders were first compared, the lowest one's relaxation strains the crystal by up to 1.1% and shifts atoms by up to 0.08 Å."]}, "run_times": {"this_property": ["r²SCAN finite-difference Γ-point phonons with their ground state (12 atoms, 700 k-points, spin-polarised): 1.9 h on 16 vCPUs (Intel Xeon)."]}}